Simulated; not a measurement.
{"title": "A matched pair for the selective deposition of Ru: Ru(cymene)(chd), with SiMe₂(NMe₂)₂ as the inhibitor, on Cu(111) and on SiOCH", "precursor": "Ru(cymene)(chd) [(1,3-cyclohexadiene)(p-cymene)ruthenium]", "inhibitor": "SiMe₂(NMe₂)₂ [bis(dimethylamino)dimethylsilane]", "co-reactant": "H₂ [hydrogen]", "series": ["Selective deposition: each precursor, after SiMe₂(NMe₂)₂ [bis(dimethylamino)dimethylsilane], on two surfaces. The first is bare Cu(111), and the second is methylated amorphous SiO₂ (a model of SiOCH), with 2.8 Si–CH₃ and 1.4 OH per nm²", "Selective deposition: Ru(cymene)(chd) [(1,3-cyclohexadiene)(p-cymene)ruthenium], after each inhibitor, on two surfaces. The first is bare Cu(111), and the second is methylated amorphous SiO₂ (a model of SiOCH), with 2.8 Si–CH₃ and 1.4 OH per nm²"], "method": "Plane-wave PAW DFT, on periodic slabs. Learned potentials quenched any glass and proposed the poses and paths, and r²SCAN+rVV10 refined the lowest, so it gives the structures, bond lengths and charges. The other functionals' energies are single points on those structures, with hybrids only where the slab has a gap. A lower pose or path may exist, and only a few sorts of first reaction were searched. On a layer those were up to three sorts at what is left of the surface, and one attack on the inhibitor.", "known_errors": "Such calculations failed our test of whether they predict a measured selectivity. A kinetic rule, which we fixed beforehand, turned their energies into a call of growth on one surface, on the other, or with no selectivity. It was right for 22 of 50 published cases (44%), where always saying “no selectivity” is right for 25. Of the 25 selective cases it got 6 and had 3 backwards, and it called 9 of the other 25 selective. Where all the functionals agreed it was right for 19 of 38. On 24 further cases it got 11, as does that same guess. This tests the slabs, the energies and that rule together, and says nothing of any one energy's accuracy. The simpler comparisons of rates that are given here weren't tested themselves, and neither they nor the methods' agreement should be read as a forecast of whether or where a film grows. Each surface is one small, ideal patch, which is taken to stay as it is. A rate is that of the most reactive site that was found, however scarce, so a face with few such sites can seem as reactive as one with many. Steps, grain boundaries, dirt, later reactions, the precursor's decomposition in the gas and the growth of nuclei are left out, so a ratio of first steps' rates isn't a film's selectivity. This method's transition states missed our check against measurements: r²SCAN+rVV10 put 18 of 19, mostly of small molecules on silicon and metals, lower against the gas than experiments do, and was off by 0.38 eV on average (76% of their mean size, or 3.7 decades in a rate at 250 °C), and rev-vdW-DF2 by 0.30 eV (59%). A second check judged r²SCAN+rVV10's mean errors by pass marks that we fixed beforehand. Its measurements are mostly of small molecules, and its desorptions mostly of weakly bound ones, near 200 K. The 55 free-energy barriers to desorption from metals were 22% off, mostly too high, which passes, but is no better than guessing one value for all (rev-vdW-DF2 was 30% off, mostly too low, and misses). Without Au and Ag r²SCAN+rVV10's error is 32%, which would miss. The 31 on bare oxides and graphite were 18% off, which passes (rev-vdW-DF2 was 29% off, and misses). The 20 prefactors of desorption were 1.5 decades off, mostly too high, which only just passes, but is no better than guessing one value for all. The 16 free-energy barriers to a first reaction on metals were 26% off, mostly too low, which misses (rev-vdW-DF2 was 26% off, mostly too low, and misses). The 14 free-energy barriers to a layer's decomposition on metals were 51% off, mostly too high, which misses, and is no better than guessing one value for all (rev-vdW-DF2 was 50% off, and misses). The worst was four times too high, in a perfect layer that left its fragments no free site, and 3 more layers gave no value. The 10 chances that a precursor reacts at a collision were 4.2 decades off, too high in 8, which misses, and is no better than guessing one value for all (rev-vdW-DF2 was 4.0 decades off, too high in 8, and misses). About half of those references are our estimates from the dose that saturates a face, whereas the calculation is for its best site. The 12 chances that H₂ or CH₄ reacts at a collision with a metal were 1.6 decades off, too high in 12, which passes (rev-vdW-DF2 was 1.0 decades off, too high in 10, and passes). The 43 full layers' densities were 27% off, which misses. On metals the outcome was right for 42 of 43 molecules that react on heating, and 18 of 27 that leave whole, which misses. Another 5 of its slowest cases hadn't ended. No rate was checked for a precursor of Mo, Ru or Hf, on a native oxide, or for any precursor on a layer. The SiOCH slab may not be in its lowest form. ", "definitions": "Energies are electronic ones, in eV, with no zero-point term. A binding energy, a top and a reaction energy count from the surface and the molecule apart, and are negative where they lie lower. A reaction's top is its highest saddle, or what stands in for one, and its products may lie higher still. Its barrier is that top above the whole molecule's bound state, as it's given. No barrier was searched between that state and the gas or a path's start, so the desorption barrier is taken as the binding's size. A reaction's values are those of the site where its path was followed, and its product may lie lower at another. A table of the fastest reaction's rates takes each method's own fastest at each temperature. But on a layer each reaction's way in from the gas was followed too, and gives the top where it's the harder step. A layer's loss counts from the intact layer, with any co-reactant apart. It's that of one of the better-held molecules, so a weaker one may go sooner, and the last ones later. A method that has no value for it is given r²SCAN+rVV10's in the fates. Those and the uptakes are a freshly dosed layer's, before any co-reactant. A star marks what is bound to the surface, and ·H a molecule or ligand that has taken up a hydrogen.", "rates": {"about": "Rates are by transition-state theory, from each named method's energies on r²SCAN+rVV10's structures, with a value for each temperature. The spread is the range of the methods' logarithms. rev-vdW-DF2 and optB88-vdW are close kin, so their agreement shows little. Gases are ideal, with their translation, rigid rotation, symmetry number and spin. Calculated vibrations are r²SCAN+rVV10's harmonic ones, of the whole molecule and of the surface's light atoms that it engages. A small imaginary one counts as real, and any under 50 cm⁻¹ is raised to that. Estimated vibrations come from a rule of ours, which turns a gas's rigid motions into soft vibrations and is fitted to calculated ones, so their prefactors are only typical ones. On 919 calculated states, most of them outside that fit, it misses the free energy's thermal part by 12% on average (about 13-fold in a rate at 280 °C), and by far more with bulky ligands, so it's shifted to match a like calculated state where there is one. For a bulky precursor that is bonded or reacting on an insulator's layer, that shift instead comes from fits of ours to how tightly its structure is held, made on about 4,000 calculated states. With each face left out in turn, they miss those states' thermal part by 5% on average (about threefold in a rate at 250 °C). They're less sure in the most crowded states, and at a top that is no saddle. Every site is taken to cover 0.2 nm², to match the calculated one, to ignore its neighbours and to trap each molecule that strikes it while it's empty. Desorption follows from that by detailed balance. “At once” marks a constant over kT/h, about 10¹³ s⁻¹, where this theory fails and no spread is given. A reaction's rate is how fast an unreacted site is converted for good, if that were its only reaction. A product can fall back until its by-product leaves, or until a further step uses it up, which is assumed to take a second. Only the time that a site spends unreacted is counted, so a rate can exceed that step's. A layer's group that leaves as a molecule counts as lost only once it's in the gas. An H atom that splits off an arriving molecule on a metal is assumed not to return. The rate includes the wait for a molecule, so it can't exceed the collisions, and methods that all reach that limit may still differ on the barrier. Tunnelling, other conformers and a weakly bound molecule's free gliding are left out, so the spread isn't the whole error. These are single steps on an ideal face, and not rates of growth.", "celsius": [150, 250, 350], "pressures_Pa": {"precursor": 10, "inhibitor": 100, "co-reactant": 100}}, "surfaces": {"Cu(111)": {"is": "bare Cu(111)", "work_function_eV": {"r²SCAN+rVV10": 4.94}}, "SiOCH": {"is": "methylated amorphous SiO₂ (a model of SiOCH), with 2.8 Si–CH₃ and 1.4 OH per nm²", "note": "This is one patch of 1.5 nm² of one glass, whose sites differ from each other and from other patches'. It has strained small rings, and hollows about 5 Å deep. Its methyls are all on top, where a real low-k film also has them inside, and often pores.", "slab's_band_edges_from_the_vacuum_eV": {"r²SCAN+rVV10": {"highest_filled": -7.73, "lowest_empty": -1.43}, "HSE06-D3(BJ)": {"highest_filled": -8.57, "lowest_empty": -1.24}}}}, "precursor_on_the_clean_surfaces": {"Cu(111)": {"cell": "1.48 nm², 108 atoms before the gas, 3×3 k-points and 510 eV", "doubts": ["Some of these results are doubtful; see the notes after them."], "whole_molecule": {"held_by": "no bond or hydrogen bond, going by distances", "shortest_distances_Å": {"its H to the face's Cu": 1.97}, "bader_charge_of_the_bound_molecule_e": 0.03, "binding_energy_eV": {"r²SCAN+rVV10": -1.25, "rev-vdW-DF2": -0.93, "optB88-vdW": -1.14, "spread": "0.32 eV (26%)"}, "vibrations": "calculated", "desorption": {"log10_prefactor_per_second_at_250_C": 17.8, "log10_rate_constant_per_second": {"r²SCAN+rVV10": [3.5, 6.3, 8.1], "rev-vdW-DF2": [7.3, 9.4, 10.7], "optB88-vdW": [4.9, 7.4, 9.0], "spread": [3.8, 3.1, 2.6]}}}, "fastest_reaction_by_r²SCAN+rVV10_at_250_C": {"equation": "Ru(cymene)(chd) → C₁₆H₂₁Ru* + H*, by C–H scission", "doubts": ["Some of these results are doubtful; see the notes after them."], "sort": "scission of one of its C–H bonds", "lengths_at_its_top_Å": {"C–H, parting": 1.81}, "bader_charge_of_the_gas's_atoms_at_its_end_e": -0.47, "reaction_energy_eV": {"r²SCAN+rVV10": -1.39, "rev-vdW-DF2": -0.81, "optB88-vdW": -0.94, "spread": "0.58 eV (42%)"}, "vibrations": "calculated and estimated", "log10_prefactor_per_second_at_250_C": 13.3, "notes_on_the_results": {"doubts": ["By r²SCAN+rVV10 at 250 °C its H could return within a second, so its rate holds only if that H is carried off.", "Its reaction energy is that of a lower form of the product, to which no way was calculated."]}}, "other_reactions": [{"equation": "Ru(cymene)(chd) → Ru(chd)* + cymene*", "doubts": ["Some of these results are doubtful; see the notes after them."], "r²SCAN+rVV10": {"reaction_energy_eV": -1.54}, "notes_on_the_results": {"doubts": ["At 250 °C its product mostly falls back.", "Its reaction energy is that of a lower form of the product, to which no way was calculated."]}}], "notes_on_the_results": {"doubts": ["The lowest pose, at -1.26 eV in r²SCAN+rVV10, has one of the molecule's own bonds open. It isn't taken as the bound molecule, as a reaction's path opens such a bond on its way. That can be easy, and a molecule that settles in that pose is held more firmly, and may face higher barriers, than is given."]}}, "SiOCH": {"cell": "1.45 nm², 109 atoms before the gas, 1×1 k-points and 540 eV", "doubts": ["Some of these results are doubtful; see the notes after them."], "whole_molecule": {"held_by": "no bond or hydrogen bond, going by distances", "shortest_distances_Å": {"its Ru to the face's H": 2.81}, "bader_charge_of_the_bound_molecule_e": 0.04, "binding_energy_eV": {"r²SCAN+rVV10": -0.93, "rev-vdW-DF2": -0.79, "optB88-vdW": -1.23, "HSE06-D3(BJ)": -1.02, "ωB97M-V": -1.08, "spread": "0.44 eV (47%)"}, "vibrations": "calculated", "desorption": {"log10_prefactor_per_second_at_250_C": 19.1, "log10_rate_constant_per_second": {"r²SCAN+rVV10": [9.4, 11.3, 12.5], "rev-vdW-DF2": [11.0, 12.6, "at once"], "optB88-vdW": [5.9, 8.4, 10.1], "HSE06-D3(BJ)": [8.3, 10.4, 11.8], "ωB97M-V": [7.6, 9.8, 11.3], "spread": [5.1, 4.2, null]}}}, "fastest_reaction_by_r²SCAN+rVV10_at_250_C": {"equation": "O–H* + Ru(cymene)(chd) → O–Ru(cymene)(chd·H)*", "doubts": ["Some of these results are doubtful; see the notes after them."], "sort": "addition of the face's O–H to its chd ligand and its Ru", "lengths_at_its_top_Å": {"O–H, parting": 1.87, "H–C, forming": 1.14, "Ru–O, forming": 2.92}, "bader_charge_of_the_gas's_atoms_at_its_end_e": 0.72, "reaction_energy_eV": {"r²SCAN+rVV10": -0.7, "rev-vdW-DF2": -0.5, "optB88-vdW": -0.96, "HSE06-D3(BJ)": -0.65, "ωB97M-V": -0.8, "spread": "0.46 eV (66%)"}, "vibrations": "calculated", "log10_prefactor_per_second_at_250_C": 12.0, "notes_on_the_results": {"doubts": ["By r²SCAN+rVV10 at 250 °C its product mostly falls back, so its rate rests on the assumed further step, and would be higher if that is quicker."]}}, "other_reactions": [{"equation": "O–H* + Ru(cymene)(chd) → O–Ru(chd)(cymene·H)*", "r²SCAN+rVV10": {"reaction_energy_eV": -0.23}, "notes_on_the_results": {"doubts": ["At 250 °C its product mostly falls back.", "A path with a saddle 0.11 eV lower was passed over, for its poorer product or its other stages."]}}, {"equation": "Ru(cymene)(chd) → Ru(cymene)* + chd", "doubts": ["Some of these results are doubtful; see the notes after them."], "r²SCAN+rVV10": {"reaction_energy_with_the_by_product_in_the_gas_eV": 3.01}, "notes_on_the_results": {"doubts": ["Its saddle is that of one stage of the reaction, and wasn't joined to the reactants and the product, so a higher one may lie on the way."]}}], "notes_on_the_results": {"doubts": ["D3's coefficients for Ru switch near these structures, by a step of about 0.13 eV for each such atom, so HSE06-D3(BJ)'s values are less sure."]}}}, "inhibitor_on_the_clean_surfaces": {"Cu(111)": {"cell": "0.88 nm², 64 atoms before the gas, 4×4 k-points and 510 eV", "whole_molecule": {"held_by": "no bond or hydrogen bond, going by distances", "shortest_distances_Å": {"its N to the face's Cu": 2.35}, "its_most_stretched_bond": "Si–N, by 3%", "bader_charge_of_the_bound_molecule_e": 0.01, "binding_energy_eV": {"r²SCAN+rVV10": -1.16, "rev-vdW-DF2": -0.77, "optB88-vdW": -0.94, "spread": "0.39 eV (34%)"}, "vibrations": "calculated", "desorption": {"log10_prefactor_per_second_at_250_C": 19.7, "log10_rate_constant_per_second": {"r²SCAN+rVV10": [6.9, 9.4, 11.0], "rev-vdW-DF2": [11.5, "at once", "at once"], "optB88-vdW": [9.5, 11.5, 12.8], "spread": [4.6, null, null]}}}, "fastest_reaction_by_r²SCAN+rVV10_at_250_C": {"equation": "SiMe₂(NMe₂)₂ → C₆H₁₇N₂Si* + H*, by C–H scission", "doubts": ["Some of these results are doubtful; see the notes after them."], "sort": "scission of one of its C–H bonds", "lengths_at_its_top_Å": {"C–H, parting": 1.96}, "bader_charge_of_the_gas's_atoms_at_its_end_e": -0.38, "reaction_energy_eV": {"r²SCAN+rVV10": -0.47, "rev-vdW-DF2": -0.07, "optB88-vdW": -0.18, "spread": "0.40 eV (85%)"}, "vibrations": "calculated", "log10_prefactor_per_second_at_250_C": 14.9, "notes_on_the_results": {"doubts": ["By r²SCAN+rVV10 at 250 °C its H could return within a second, so its rate holds only if that H is carried off.", "Its reaction energy is that of a lower form of the product, to which no way was calculated."]}}, "other_reactions": [{"equation": "SiMe₂(NMe₂)₂ → SiMe₂(NMe₂)* + NMe₂*", "doubts": ["Some of these results are doubtful; see the notes after them."], "r²SCAN+rVV10": {"reaction_energy_eV": -0.65}, "notes_on_the_results": {"doubts": ["At 250 °C its product mostly falls back.", "Another proposed path, which might be lower, came to nothing in DFT.", "On its path the molecule comes near its periodic image, so the values include that contact.", "Its reaction energy is that of a lower form of the product, to which no way was calculated."]}}]}, "SiOCH": {"cell": "1.45 nm², 109 atoms before the gas, 1×1 k-points and 540 eV", "whole_molecule": {"held_by": "1 hydrogen bond between its N and the face's H", "shortest_distances_Å": {"its N to the face's H": 1.6}, "bader_charge_of_the_bound_molecule_e": 0.1, "binding_energy_eV": {"r²SCAN+rVV10": -0.92, "rev-vdW-DF2": -0.86, "optB88-vdW": -1.1, "HSE06-D3(BJ)": -0.95, "ωB97M-V": -0.9, "spread": "0.24 eV (26%)"}, "vibrations": "calculated", "desorption": {"log10_prefactor_per_second_at_250_C": 18.3, "log10_rate_constant_per_second": {"r²SCAN+rVV10": [8.5, 10.4, 11.6], "rev-vdW-DF2": [9.1, 10.8, 12.0], "optB88-vdW": [6.3, 8.6, 10.1], "HSE06-D3(BJ)": [8.0, 10.0, 11.3], "ωB97M-V": [8.6, 10.5, 11.7], "spread": [2.8, 2.2, 1.9]}}}, "fastest_reaction_by_r²SCAN+rVV10_at_250_C": {"equation": "O–H* + SiMe₂(NMe₂)₂ → O–SiMe₂(NMe₂)* + HNMe₂", "sort": "exchange of its NMe₂ with the face's O–H", "lengths_at_its_top_Å": {"O–H, parting": 1.72, "H–N, forming": 1.04, "Si–O, forming": 2.26}, "reaction_energy_with_the_by_product_in_the_gas_eV": {"r²SCAN+rVV10": -1.1, "rev-vdW-DF2": -1.01, "optB88-vdW": -1.2, "HSE06-D3(BJ)": -1.18, "ωB97M-V": -1.14, "spread": "0.19 eV (17%)"}, "desorption_barrier_of_the_by_product_eV": {"r²SCAN+rVV10": 0.42, "rev-vdW-DF2": 0.39, "optB88-vdW": 0.57, "HSE06-D3(BJ)": 0.47, "ωB97M-V": 0.46, "spread": "0.18 eV (43%)"}, "vibrations": "calculated", "log10_prefactor_per_second_at_250_C": 11.1}}}, "inhibitor_layers": {"Cu(111)": {"form": "a layer of SiC₆H₁₇N₂ from SiMe₂(NMe₂)₂, held by C–Cu bonds (SiMe₂(NMe₂)₂ → SiC₆H₁₇N₂* + ½ H₂)", "molecules_in_the_cell": 3, "molecules_per_nm2": 2.0, "height_Å": 6.1, "bonds_to_the_face": {"C–Cu": {"for_each_molecule": 1.7, "mean_Å": 2.16}, "N–Cu": {"for_each_molecule": 0.7, "mean_Å": 2.19}}, "share_of_the_face_hidden_from_above": 0.95, "widest_opening_from_above_Å": 1.1, "widest_opening_with_one_missing_Å": 5.5, "energy_of_adding_the_first_eV": {"r²SCAN+rVV10": -0.42, "rev-vdW-DF2": 0.03, "optB88-vdW": -0.05, "spread": "0.45 eV (107%)"}, "notes_on_the_results": {"doubts": ["By r²SCAN+rVV10 this form wouldn't be taken up in 100 s at 100 Pa and then stay for a second, between 100 and 300 °C, so the layer may not form.", "At 200 °C, with the inhibitor at 100 Pa and what it gives off at 0.1 Pa, this layer's free energy is about 1.4 eV a cell above that of the clean face, by r²SCAN+rVV10 and a lone molecule's thermal terms. So it would fill only with more of the inhibitor, or less of that gas."]}}, "SiOCH": {"form": "a layer of SiC₄H₁₂N from SiMe₂(NMe₂)₂, held by Si–O bonds, in place of some of the face's H (SiMe₂(NMe₂)₂ + H* → SiC₄H₁₂N* + C₂H₇N)", "doubts": ["Some of these results are doubtful; see the notes after them."], "molecules_in_the_cell": 1, "molecules_per_nm2": 0.7, "height_Å": 3.2, "bonds_to_the_face": {"Si–O": {"for_each_molecule": 1.0, "mean_Å": 1.64}}, "share_of_the_face_hidden_from_above": 0.26, "widest_opening_from_above_Å": 9.1, "face's_protons_left_in_the_cell": {"O–H": 1}, "energy_of_adding_the_first_eV": {"r²SCAN+rVV10": -1.12, "rev-vdW-DF2": -1.04, "optB88-vdW": -1.25, "HSE06-D3(BJ)": -1.21, "ωB97M-V": -1.17, "spread": "0.21 eV (19%)"}, "loss_by_H₂": {"equation": "C₄H₁₂NSi* + H₂ → C₄H₁₃NSi + H*", "reaction_energy_with_the_by_product_in_the_gas_eV": {"r²SCAN+rVV10": 1.63, "rev-vdW-DF2": 1.53, "optB88-vdW": 1.8, "HSE06-D3(BJ)": 1.63, "ωB97M-V": 1.66, "spread": "0.27 eV (17%)"}, "vibrations": "calculated", "log10_rate_per_molecule_per_second": {"r²SCAN+rVV10": [-27.3, -21.5, -17.5], "rev-vdW-DF2": [-25.9, -20.4, -16.6], "optB88-vdW": [-27.0, -21.2, -17.3], "HSE06-D3(BJ)": [-27.5, -21.6, -17.6], "ωB97M-V": [-28.9, -22.8, -18.6], "spread": [3.0, 2.4, 2.0]}}, "notes_on_the_results": {"doubts": ["The layer that we call full hides 26% of the face, not counting the face's own groups, and has an opening 9.1 Å wide. One more molecule can be added, and only our criterion on its energy stops the layer there."]}}}, "precursor_on_a_full_layer": {"Cu(111)": "It wasn't calculated, since this layer isn't shown to stay at any of these temperatures, by any of the methods.", "SiOCH": {"cell": "1.45 nm², with 126 atoms in the slab and its layer, 1×1 k-points and a cutoff of 540 eV", "not_searched": ["The clean face's reaction Ru(cymene)(chd) → Ru(cymene)* + chd wasn't searched here."], "whole_molecule": {"held_by": "no bond or hydrogen bond, going by distances", "shortest_distances_Å": {"its C to the face's H": 2.69}, "height_of_its_Ru_above_the_undisturbed_layer's_highest_heavy_atom_Å": 0.9, "bader_charge_of_the_bound_molecule_e": 0.02, "binding_energy_eV": {"r²SCAN+rVV10": -0.84, "rev-vdW-DF2": -0.77, "optB88-vdW": -1.13, "HSE06-D3(BJ)": -0.94, "ωB97M-V": -0.98, "spread": "0.36 eV (43%)"}, "vibrations": "estimated", "desorption": {"log10_prefactor_per_second_at_250_C": 18.9, "log10_rate_constant_per_second": {"r²SCAN+rVV10": [10.3, 12.0, 13.1], "rev-vdW-DF2": [11.1, 12.6, "at once"], "optB88-vdW": [6.7, 9.1, 10.7], "HSE06-D3(BJ)": [9.1, 11.0, 12.2], "ωB97M-V": [8.5, 10.5, 11.9], "spread": [4.4, 3.5, null]}}}, "other_reactions": [{"equation": "O–H* + Ru(cymene)(chd) → O–Ru(chd)(cymene·H)*", "doubts": ["Some of these results are doubtful; see the notes after them."], "r²SCAN+rVV10": {"reaction_energy_eV": 0.23}, "notes_on_the_results": {"doubts": ["At 250 °C its product mostly falls back.", "Its saddle wasn't followed down to the reactants and the products."]}}]}}, "precursor_on_a_layer_with_one_molecule_missing": {"Cu(111)": "It wasn't calculated, since this layer isn't shown to stay at any of these temperatures, by any of the methods.", "SiOCH": "The cell holds one molecule, so this is the clean surface."}, "comparison": {"about": "These are calculated steps on ideal slabs, and no forecast of whether or where a film grows, even where the methods agree. A rule that we built on such steps called 22 of 50 published cases of selective deposition rightly (44%), where always saying “no selectivity” gets 25. What follows comes from the same states as the rates above. The precursor's uptake is how often an empty site gains it for at least a second. Where the bound molecule stays that long, every collision is assumed to count, less any that a calculated saddle before that state turns back. Otherwise it's the collisions times the chance of its likeliest reaction that leaves its central atom there. It has a range where a product can fall back or carry that atom off, or where the whole molecule, if it ignored its neighbours, would fill most sites but leaves within a second, as the further step that uses that state up takes a second or no time. Where r²SCAN+rVV10 has a by-product leave within that second, its calculated exit is the further step, and gives no range. By our own criterion the inhibitor stays where a lone molecule takes the layer's form within 100 s at 100 Pa, and then can't return to the gas within a second. A form that loses an H to a metal, or an acidic one to a bare metallic nitride's N or a metal's adsorbed O (whose hop to the metal is assumed), stays instead unless it's over 0.2 eV uphill in free energy, with that H adsorbed or gone as H₂ at 0.1 Pa, and always where we lack the H's energy. The layer is then taken to be complete, unless heat removes one of its molecules, or takes one over the top of a scission on a metal (other than a β hydrogen's), within a second, which may only thin it, and the precursor then has no rate. Nor has it where a form that wouldn't last crosses such a top, or loses one of two fragments other than H, sooner than it returns to the gas. Otherwise, where no form stays the surface is taken to be clean, though a few molecules may still break there, and where only another form does, whose layer wasn't calculated, the precursor has no rate. A layer is full by our own cut-off on what a further molecule gains, and a missing molecule's site is as it was before the inhibitor came. Further bonds, cross-links and reactions of a molecule's leftover ligands are left out, and only a few sorts of loss were searched. A form that has given off a by-product is assumed not to return, though on a hydroxylated oxide it might, by taking a neighbouring OH's proton.", "the_inhibitor's_fate": {"Cu(111)": {"r²SCAN+rVV10": ["has no known fate (its layer's energies and a lone molecule's disagree)", "doesn't stay", "doesn't stay"], "rev-vdW-DF2": ["doesn't stay", "doesn't stay", "doesn't stay"], "optB88-vdW": ["doesn't stay", "doesn't stay", "doesn't stay"]}, "SiOCH": {"note": "These leave out its decomposition, which has no calculated rate.", "r²SCAN+rVV10": ["stays", "stays", "stays"], "rev-vdW-DF2": ["stays", "stays", "stays"], "optB88-vdW": ["stays", "stays", "stays"], "HSE06-D3(BJ)": ["stays", "stays", "stays"], "ωB97M-V": ["stays", "stays", "stays"]}}, "log10_of_the_precursor's_uptake_on_Cu(111)_over_that_on_SiOCH": {"without the inhibitor": {"r²SCAN+rVV10": ["8.3 to 13.7", "7.3 to 14.1", "6.6 to 14.4"], "rev-vdW-DF2": ["4.8 to 12.2", "2.9 to 12.7", "2.8 to 13.1"], "optB88-vdW": ["4.2 to 9.9", "2.0 to 11.1", "1.0 to 11.8"], "spread": [4.1, 5.3, 5.6]}}, "at_250_C": {"the inhibitor": "By r²SCAN+rVV10, on Cu(111) the inhibitor doesn't stay, and on SiOCH it stays. On SiOCH one more molecule would still lower the free energy, by about 0.5 eV, so a real layer may be denser, and may block better. On SiOCH the layer that we call full hides only 26% of the face, not counting any groups of the face's own. On SiOCH each of its molecules keeps a reactive group on its Si, whose further reactions are left out. On SiOCH no rate is given for the layer's loss by heat.", "without the inhibitor": "By r²SCAN+rVV10, on Cu(111) the precursor is taken up by reacting (Ru(cymene)(chd) → C₁₆H₂₁Ru* + H*, by C–H scission), at about 10^3 s⁻¹. On Cu(111) that holds only if the H that it loses doesn't return. On SiOCH the precursor is taken up by reacting (O–H* + Ru(cymene)(chd) → O–Ru(cymene)(chd·H)*), at under 10^-10 s⁻¹, or at about 10^-4 s⁻¹ if that product, which can fall back, is used up at once. On SiOCH that reaction may have an easier way than the one that is given, so the rate may be too low. Its calculated uptake is at least tenfold faster on Cu(111) by all 3 methods."}}}